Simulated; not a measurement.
{"subject": "Diffusion of one Mg adatom at an A step (with a square microfacet) of fcc Co(111)", "series": ["Adatoms at an A step (with a square microfacet) of fcc Co(111), in which the adatom changes", "Mg adatoms at an A step (with a square microfacet) of metals' close-packed faces, in which the substrate's metal changes"], "substrate": "The cell has Co₈₀ and one adatom, in 10.06 × 10.37 Å at 90°, and is 24.0 Å high. It was cut from the fcc crystal (a = 3.557 Å in RPBE), with close-packed rows along x, and its lowest 40 atoms are held. The slab is the vicinal (3 2 2) face, whose straight steps have no kinks and lie only four or five rows apart. In RPBE the slab's moments of over 0.3 μB are all parallel. The clean slab was relaxed in each semilocal method, also from one random shake, which found nothing lower by over 0.02 eV. No other reconstruction was tried, whatever the real face does.", "method": {"RPBE": "Plane-wave PAW in the DFT code, with a cutoff of 420 eV (the middle of a smooth one), 3 × 3 k-points centred on Γ, Gaussian smearing of 0.15 eV extrapolated to zero, and a dipole correction. Spin is collinear, with a free moment. Each site and saddle is converged to 0.03 eV/Å on DFT's own forces, and each saddle's DFT curvature along its path is negative or nearly zero, unless a doubt says otherwise. Forces had an SCF tolerance of 1e-6 eV an atom, which is looser than the default. Each energy had the default, and the program's search for lower electronic states. In a magnetic slab that search keeps the order of the slab's moments.", "r²SCAN+rVV10": "Converged in the same way at its own lattice constant (-1.5%), with a cutoff of 510 eV. Its points began at RPBE's, and it had no search of its own for other sites or paths.", "search": "The learned potential PET-OMat-S v1.0.0, corrected to this case's 164 RPBE points, proposed the structures. From 17 unlike places it found 4 sites and traced 4 paths between sites, and 1 exchange with one surface atom, of which DFT followed the lowest if it came within about 0.6 eV of the hops. Every energy here is DFT's, but which sites a saddle joins, and the stability of each point in other directions, rest on that corrected potential.", "left_out": "The energies have no zero-point or thermal part, and no spin–orbit coupling. The cell is neutral, and the surface has no defects but those named."}, "known_errors": ["Against 5 measured barriers along steps, r²SCAN+rVV10's median error is 35% (0.27 eV), and against 10 measured Ehrlich–Schwoebel barriers it is 0.15 eV (120% of their mean size), with 0.68 eV the worst. PBEsol's are 39% and 136%, and RPBE's 30% and 98%. Always guessing the median measured value would err by 18% and 0.05 eV (44%), so both miss our marks. It was noticed afterwards that one measured descent probably counts from a trap at the step's brink. Counted so, r²SCAN+rVV10's median error falls to 0.10 eV (85%), which still misses. Real steps have kinks, at which descent can be easier. On flat faces, mostly of metals, r²SCAN+rVV10's barriers have a median error of 26% against 87 measurements, which misses our mark of 20%.", "Against 26 measured adsorption energies of metal atoms, nearly all on metals, r²SCAN+rVV10's median error is 26% (0.53 eV; always guessing the measured median gives 15%), and it binds too strongly in 21. That misses our mark of 10%.", "A harder search from other starts, begun on another potential, was made for 7 random cases of this sort (1 slower one had not ended, and may do worse). It changed none of 27 barriers by over 0.03 eV, and 1 more had a value in only one of the searches. Rearranged structures are only met by chance, and it met one over 0.1 eV below the usual search's lowest in none of those cases.", "In 4 random cases at steps, one more layer with a finer k-mesh and more vacuum changed barriers by a mean of 0.02 eV (4% of their mean size) and at most 0.05 eV, and adsorption energies by a mean of 0.01 eV (1% or less of their mean size) and at most 0.01 eV. It changed one case's Ehrlich–Schwoebel barriers by more, from +0.09 to -0.06 eV by a hop, and from -0.07 to -0.16 by exchange. Wider terraces weren't tried. "], "meanings": "An adsorption energy is from the clean slab and the free atom, and is negative where the atom binds. The terrace's hop runs along the step, between the first and second rows behind the edge's own. A barrier for descending counts from the lowest site at the brink, or from the terrace's if the brink has none. An Ehrlich–Schwoebel barrier is the descent's saddle less that of the terrace's hop. In an exchange the adatom takes the place of an atom of the edge, and pushes it out to the step's foot. Exchange on the terrace and along the foot isn't covered, though on some (100) faces it is the terrace's easier move.", "energies_eV": {"barrier for hopping on the terrace": {"RPBE": 0.017, "r²SCAN+rVV10": 0.047}, "barrier for hopping along the step's foot": {"RPBE": 0.12, "r²SCAN+rVV10": 0.129}, "barrier for descending by a hop": {"RPBE": 0.55, "r²SCAN+rVV10": 0.819}, "Ehrlich–Schwoebel barrier, by a hop": {"RPBE": 0.533, "r²SCAN+rVV10": 0.772}, "barrier for descending by exchange": {"RPBE": 0.775, "r²SCAN+rVV10": 0.93}, "Ehrlich–Schwoebel barrier, by exchange": {"RPBE": 0.759, "r²SCAN+rVV10": 0.883}, "energy at the step's foot, from the terrace": {"RPBE": -0.437, "r²SCAN+rVV10": -0.293}, "adsorption energy at the step's foot": {"RPBE": -2.111, "r²SCAN+rVV10": -2.694}}, "rates_per_second": {"about": "At 25, 100, 250 and 400 °C, for crossing one copy of that saddle from the site that its barrier counts from, by transition-state theory with no tunnelling or recrossing. Every method takes RPBE's prefactors, which treat the adatom alone, on a held slab, as a quantum harmonic oscillator. The prefactors haven't been checked against measurements, and an error of 0.1 eV in a barrier changes a rate 49-fold at 25 °C and 5.6-fold at 400 °C.", "hopping on the terrace": {"prefactor": "1.7e12, 1.7e12, 1.7e12, 1.7e12 (from vibrations of 2.2, 2.5 and 7.2 THz at the site, and 3.1 and 7.2 THz across the saddle)", "RPBE": "9.0e11, 1.0e12, 1.2e12, 1.3e12", "r²SCAN+rVV10": "2.8e11, 4.0e11, 6.1e11, 7.7e11"}, "hopping along the step's foot": {"prefactor": "3.1e12, 3.1e12, 3.1e12, 3.1e12 (from vibrations of 2.8, 5.1 and 7.0 THz at the site, and 4.6 and 7.2 THz across the saddle)", "RPBE": "2.9e10, 7.4e10, 2.2e11, 3.9e11", "r²SCAN+rVV10": "2.1e10, 5.6e10, 1.8e11, 3.3e11"}, "descending by a hop": {"prefactor": "2.8e12, 2.7e12, 2.7e12, 2.7e12 (from vibrations of 2.2, 2.5 and 7.2 THz at the site, and 2.5 and 5.9 THz across the saddle)", "RPBE": "1.4e3, 1.0e5, 1.4e7, 2.1e8", "r²SCAN+rVV10": "4.0e-2, 2.4e1, 3.5e4, 2.0e6"}, "descending by exchange": {"prefactor": "1.7e12, 1.7e12, 1.7e12, 1.7e12 (assumed to be that for hopping on the terrace, so these rates may be tenfold off or more)", "RPBE": "1.4e-1, 5.9e1, 5.9e4, 2.7e6", "r²SCAN+rVV10": "3.3e-4, 4.8e-1, 1.9e3, 1.9e5"}}, "sites_and_saddles_in_RPBE": {"terrace site": {"nearest_neighbours_A": "1 Co at 2.58, 2 Co at 2.62", "distance_beyond_the_edge's_row_A": -3.49, "height_over_the_edge's_row_A": 2.18, "most_displaced_atom_of_the_slab": "Co, by 0.04 Å", "adatom's_Bader_charge_e": 1.04, "adatom's_Hirshfeld_moment_muB_along_the_top_layer's": 0.06, "change_in_the_work_function_eV": -0.75, "atoms_around_the_adatom_A": "Mg 0.00 0.00 0.00; Co 0.00 -1.79 -1.85; Co -1.27 0.37 -2.27; Co 1.27 0.37 -2.27; Co -2.50 -1.74 -1.81; Co 2.50 -1.74 -1.81; Co 0.00 2.48 -2.65"}, "saddle on the terrace": {"energy_over_the_terrace_site_eV": 0.017, "nearest_neighbours_A": "1 Co at 2.53, 1 Co at 2.55, 1 Co at 2.96", "distance_beyond_the_edge's_row_A": -3.15, "height_over_the_edge's_row_A": 2.18, "most_displaced_atom_of_the_slab": "Co, by 0.06 Å", "adatom's_Bader_charge_e": 1.03, "adatom's_Hirshfeld_moment_muB_along_the_top_layer's": 0.06, "change_in_the_work_function_eV": -0.75, "adatom's_rough_share_of_the_motion_along_the_path": 0.99, "atoms_around_the_adatom_A": "Mg 0.00 0.00 0.00; Co -0.69 -1.47 -1.94; Co 0.61 0.72 -2.37; Co 1.83 -1.40 -1.86; Co -1.90 0.69 -2.28; Co 0.59 -3.50 -1.50; Co 3.11 0.70 -2.31; Co -3.18 -1.43 -1.89; Co -0.66 2.82 -2.73; Co 0.60 -1.13 -4.00"}, "saddle of the descent by a hop": {"energy_over_the_terrace_site_eV": 0.55, "nearest_neighbours_A": "2 Co at 2.61", "distance_beyond_the_edge's_row_A": 1.14, "height_over_the_edge's_row_A": 1.96, "most_displaced_atom_of_the_slab": "Co, by 0.04 Å", "adatom's_Bader_charge_e": 0.79, "adatom's_Hirshfeld_moment_muB_along_the_top_layer's": 0.06, "change_in_the_work_function_eV": -0.67, "adatom's_rough_share_of_the_motion_along_the_path": 0.98, "atoms_around_the_adatom_A": "Mg 0.00 0.00 0.00; Co 1.25 0.75 -2.16; Co -1.25 0.75 -2.16; Co 0.00 2.83 -2.52; Co 1.26 -1.16 -3.70; Co -1.26 -1.16 -3.70"}, "saddle of the descent by exchange": {"energy_over_the_terrace_site_eV": 0.775, "nearest_neighbours_A": "1 Co at 2.60, 1 Co at 2.64, 1 Co at 2.67, 1 Co at 2.92", "distance_beyond_the_edge's_row_A": -0.61, "height_over_the_edge's_row_A": 1.71, "most_displaced_atom_of_the_slab": "Co, by 1.36 Å, with its neighbours 1 Co at 2.21, 1 Co at 2.30, 1 Co at 2.50, 1 Co at 2.55, 1 Mg at 2.67 Å", "adatom's_Bader_charge_e": 1.1, "adatom's_Hirshfeld_moment_muB_along_the_top_layer's": -0.06, "change_in_the_work_function_eV": -0.57, "adatom's_rough_share_of_the_motion_along_the_path": 0.13, "atoms_around_the_adatom_A": "Mg 0.00 0.00 0.00; Co 1.20 1.22 -1.96; Co -1.35 1.18 -1.94; Co -0.78 -2.08 -1.48; Co 2.34 -0.86 -1.52; Co -2.68 -0.79 -1.48; Co 1.16 -0.69 -3.56; Co -1.30 -0.69 -3.55; Co -0.07 3.30 -2.36"}, "site at the step's foot": {"energy_over_the_terrace_site_eV": -0.437, "nearest_neighbours_A": "1 Co at 2.59, 1 Co at 2.67, 1 Co at 2.70, 1 Co at 2.78, 1 Co at 2.81", "distance_beyond_the_edge's_row_A": 2.49, "height_over_the_edge's_row_A": 0.24, "most_displaced_atom_of_the_slab": "Co, by 0.05 Å", "adatom's_Bader_charge_e": 1.25, "adatom's_Hirshfeld_moment_muB_along_the_top_layer's": -0.1, "change_in_the_work_function_eV": -0.4, "atoms_around_the_adatom_A": "Mg 0.00 0.00 0.00; Co -0.05 -1.66 -1.99; Co 1.25 0.51 -2.31; Co -1.33 0.50 -2.30; Co 1.20 2.40 -0.71; Co -1.29 2.39 -0.71; Co 2.45 -1.62 -1.94; Co -2.55 -1.62 -1.94; Co -0.05 2.65 -2.78"}, "saddle along the step's foot": {"energy_over_the_terrace_site_eV": -0.316, "nearest_neighbours_A": "1 Co at 2.54, 1 Co at 2.68, 2 Co at 2.77", "distance_beyond_the_edge's_row_A": 2.64, "height_over_the_edge's_row_A": 0.23, "most_displaced_atom_of_the_slab": "Co, by 0.13 Å", "adatom's_Bader_charge_e": 1.21, "adatom's_Hirshfeld_moment_muB_along_the_top_layer's": -0.11, "change_in_the_work_function_eV": -0.42, "adatom's_rough_share_of_the_motion_along_the_path": 0.96, "atoms_around_the_adatom_A": "Mg 0.00 0.00 0.00; Co 0.00 0.69 -2.44; Co 0.00 2.57 -0.76; Co -1.25 -1.48 -1.98; Co 1.25 -1.48 -1.98; Co -2.51 0.65 -2.28; Co 2.51 0.65 -2.28; Co -2.48 2.52 -0.73; Co 2.48 2.52 -0.73; Co 0.00 -3.59 -1.53; Co -1.27 2.81 -2.81; Co 1.27 2.81 -2.81"}}, "clean_surface": {"work_function_eV": {"RPBE": 4.56, "r²SCAN+rVV10": 4.88}, "largest_Hirshfeld_moment_of_an_atom_muB": {"RPBE": 1.95, "r²SCAN+rVV10": 1.96}}, "free_atom": {"moment_muB": {"RPBE": 0.0, "r²SCAN+rVV10": 0.0}}, "run_times": ["r²SCAN+rVV10 relaxation of a bulk metal in the DFT code (1 atoms): 13 s on 8 vCPUs (AMD EPYC).", "r²SCAN+rVV10 relaxation of a clean slab (80 atoms): 780 s on 16 vCPUs (AMD EPYC).", "RPBE relaxation of a bulk metal in the DFT code (1 atoms): 6 s on 8 vCPUs (AMD EPYC).", "RPBE relaxation of a clean slab, 2 runs (80 atoms): 115 to 316 s each on 16 vCPUs (AMD EPYC, AMD EPYC 9755).", "search for sites and paths on the learned potential PET-OMat-S v1.0.0 (81 atoms): 176 s on 8 vCPUs (Intel Xeon).", "RPBE single points that steer the search in the DFT code, 9 runs (81 atoms): 11 to 15 s each on one H100.", "search for sites and paths on the learned potential PET-OMat-S v1.0.0, corrected to the DFT points so far, 11 runs (81 atoms): 197 to 1,244 s each on 8 vCPUs (AMD EPYC, Intel Xeon).", "RPBE points that settle a minimum, and its search for lower states, in the DFT code, 7 runs (81 atoms): 30 to 158 s each on one H100.", "RPBE points that settle a saddle, and its search for lower states, in the DFT code, 15 runs (81 atoms): 42 to 164 s each on one H100.", "RPBE single point of a clean slab, with the search for lower states, in the DFT code (80 atoms): 1,162 s on 16 vCPUs (Intel Xeon).", "RPBE states of a free atom in the DFT code (1 atoms): 7 s on 8 vCPUs (AMD EPYC).", "RPBE single points for the adatom's vibrations in the DFT code, 5 runs (81 atoms): 32 to 47 s each on one H100.", "r²SCAN+rVV10 single point of a clean slab, with the search for lower states, in the DFT code (80 atoms): 1,119 s on 16 vCPUs (AMD EPYC).", "r²SCAN+rVV10 states of a free atom in the DFT code (1 atoms): 47 s on 8 vCPUs (AMD EPYC).", "r²SCAN+rVV10 points that settle a minimum, and its search for lower states, in the DFT code, 2 runs (81 atoms): 46 to 64 s each on one H100.", "r²SCAN+rVV10 points that settle a saddle, and its search for lower states, in the DFT code, 4 runs (81 atoms): 58 to 89 s each on one H100."]}